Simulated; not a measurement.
{"formula": "La2Pd4CuSi3", "space_group": "P-4m2", "property": "Bader charges", "method": {"name": "r²SCAN, with Bader's analysis of the density", "program": "our DFT code", "known_error": "In our tests on over 100 crystals, our DFT code's and VASP's mean charges of an element differed by 0.01 e in the median, and by about 0.3 e at most, in perchlorates, where our DFT code's match a calculation with all the electrons."}, "notes": ["Sites are numbered by element in the order of the structure's list, and are given only where an element's atoms differ by 0.05 e or more.", "A Bader charge is not an oxidation state: in a salt it's usually smaller, and in an alloy it also counts how the atoms share the space.", "Our own script averages the atoms' charges, and gives any maximum of the density on a bond between two like atoms of a non-metal or metalloid to those atoms.", "Electrons between the atoms, as in an electride, count as an atom's unless the density has a maximum there."], "structure": {"cell": {"a": 4.319, "c": 9.841}, "sites": [["La", "2g", 0, 0.5, 0.2582], ["Pd", "1a", 0, 0, 0], ["Pd", "1b", 0.5, 0.5, 0], ["Pd", "2g", 0, 0.5, 0.6282], ["Cu", "1c", 0.5, 0.5, 0.5], ["Si", "1d", 0, 0, 0.5], ["Si", "2g", 0, 0.5, 0.8744]], "relaxed_in": "r²SCAN", "starting_structure": "a calculated one from the Alexandria database"}, "values": {"mean_charges_e": {"La": 1.62, "Pd": -0.91, "Cu": -0.02, "Si": 0.14}, "charges_of_unlike_sites_e": {"Pd1": -0.79, "Pd2": -0.82, "Pd3": -1.01, "Si1": -0.02, "Si2": 0.21}, "mean_basin_volumes_Å3": {"La": 20.8, "Pd": 20.2, "Cu": 13.7, "Si": 15.8}}, "ground_state": {"method": "r²SCAN", "program": "our DFT code", "energy_above_hull_meV_per_atom": 14, "magnetic_order": "none"}, "run_times": {"this_property": ["Our DFT code, r²SCAN single point with Bader charges (10 atoms, 486 k-points): 48 s on 4 vCPUs (AMD EPYC)."]}}